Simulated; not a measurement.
{"formula": "OsGa3", "space_group": "P4_2/mnm", "property": "point defect", "of": {"defect": "Al on Ga's site", "site": ["Ga", "8j", 0.3456, 0.3456, 0.266]}, "method": {"name": "HSE06 supercell at one k-point, with the atoms held where r²SCAN left them after a search in PBEsol, and corrected for its size", "program": "VASP 6.6.1, with our DFT code for the band gap and the permittivities, and pydefect 0.10.1 for the correction"}, "notes": ["VASP then ran HSE06 on one of the defect's structures and on the perfect cell, with the atoms held. Those are the states that were stable in r²SCAN or might become so, and the hybrid hasn't tested any other charge. The valence-band top is the perfect cell's highest level, moved by r²SCAN's step from its k-point to the true top, and the gap of 1.1 eV is HSE06's by our DFT code. These values leave out spin–orbit coupling, which hardly changes the ground state's gap.", "An electron that might trap itself beside it wasn't sought. Only the nearest neighbours are listed, so longer bonds may be left out.", "The remaining notes are on the crystal's structure and ground state.", "In an intermetallic compound, boride, carbide or silicide of a transition metal, the gap in r²SCAN can be too wide as well as too narrow."], "structure": {"cell": {"a": 6.483, "c": 6.788}, "sites": [["Os", "4f", 0.161, 0.161, 0], ["Ga", "4c", 0, 0.5, 0], ["Ga", "8j", 0.3456, 0.3456, 0.266]], "relaxed_in": "r²SCAN", "starting_structure": "a calculated one from the Materials Project"}, "values": {"host_band_gap_eV": 1.15, "stable_charges": [0], "transition_levels": []}, "ground_state": {"method": "r²SCAN", "program": "our DFT code", "energy_above_hull_meV_per_atom": 0, "magnetic_order": "none"}, "notes_on_the_results": {"notes": ["Charges from +2 to −2 were calculated, in a supercell of 64 atoms whose images lie 11.4 Å apart. There, at one mean-value k-point, away from Γ, VASP relaxed 16 defect structures with PBEsol, and then, with r²SCAN, the best at each charge that the defect held. A relaxation stops, often at its first step in the second functional, once it is predicted to gain under 4 meV more in the first or 8 meV in the second, and that gain is counted. One that runs out of steps may have up to 50 meV left. The size correction (after Kumagai and Oba) uses a static permittivity of 27 to 31 by axis. Of two sites it is on the one that is lowest at a charge of 0, by 0.18 eV in PBEsol. Its other charges were started only there, and on another site its levels may differ.", "The defect is neutral at every Fermi level, with no level found in the gap. No positive state was found to be stable in the gap. No negative state was found to be stable in the gap.", "Counting from the valence-band top, the study from r²SCAN's energies, in the same gap, has no level in the gap.", "At a charge of 0, it has 3 Os at 2.48 to 2.58 Å and 3 Ga at 2.82 to 2.92 Å, where Ga had 3 Os at 2.47 to 2.59 Å and 3 Ga at 2.83 to 2.92 Å."], "on_the_method": {"known_error": "This sort of defect wasn't checked systematically, but donors' levels deeper than 0.1 eV were 0.3 eV from measured ones on average, and anion vacancies' 0.5 eV."}}, "run_times": {"this_property": ["Our DFT code, r²SCAN single point (16 atoms, 36 k-points): 8 s on 4 vCPUs (AMD EPYC).", "Our DFT code, HSE06 single point with band energies (16 atoms, 54 k-points, bands at 4 k-points): 3.7 min on 16 vCPUs (Intel Xeon).", "Our DFT code, r²SCAN single point with band energies (16 atoms, 5×5×5 k-mesh, bands at 4 k-points): 21 s on 4 vCPUs (Intel Xeon).", "Our DFT code, r²SCAN DFPT Γ-point phonons, permittivity and Born charges with their ground state (16 atoms, 5×5×5 k-mesh, further k-points of its own for the field's response): 2.9 min on 16 vCPUs (Intel Xeon).", "pydefect, finite-size charge corrections, 13 runs: 1 to 2 s each on 4 vCPUs (AMD EPYC), summing to 18 s.", "Its runs, timed or not, include those on the perfect crystal, and the semilocal search for the defect's structures."]}}